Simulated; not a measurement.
{"formula": "MgBeSn2As4", "space_group": "I-4", "property": "self-trapping of a carrier as a small polaron", "of": {"carrier": "hole"}, "method": {"name": "r²SCAN+rVV10 supercell at one k-point, searched from several distortions in PBEsol, with the carrier's self-interaction avoided by taking its energy from an orbital of the distorted, neutral cell and its forces from a run with a twentieth of it", "program": "VASP 6.6.1, with our DFT code for the permittivities", "known_error": "In 34 cases in oxides and halides, of which only three were free holes, it agreed with measurement on whether a carrier traps itself."}, "notes": ["A starting distortion around a single atom was calculated for As and Sn, and for no other element.", "Only a few of the crystal's bonds and sites were distorted, so a trap elsewhere isn't ruled out.", "The values leave out spin–orbit coupling.", "The remaining notes are on the crystal's structure and ground state.", "With spin–orbit coupling a gap in r²SCAN+rVV10 is usually too narrow, so it needn't be nearer the real one than the gap without."], "caution": "The crystal's structure or ground state is in some doubt; see the notes after the results.", "values": {"trapping_energy_eV": 0.0}, "structure": {"cell": {"a": 5.787, "c": 11.729}, "sites": [["Mg", "2a", 0, 0, 0], ["Be", "2c", 0, 0.5, 0.25], ["Sn", "2b", 0, 0, 0.5], ["Sn", "2d", 0, 0.5, 0.75], ["As", "8g", 0.2217, 0.273, 0.1341]], "relaxed_in": "r²SCAN+rVV10", "starting_structure": "a calculated one from the Open Quantum Materials Database"}, "ground_state": {"method": "r²SCAN+rVV10", "program": "our DFT code", "energy_above_hull_meV_per_atom": 23, "magnetic_order": "none"}, "notes_on_the_results": {"notes": ["The supercell has 48 atoms, and its images lie 10.9 Å apart. In that cell, at one mean-value k-point, away from Γ, VASP relaxed three starting distortions with PBEsol, in which none bound the hole, and then the likeliest of them with r²SCAN+rVV10. In r²SCAN+rVV10, at that k-point, the undistorted cell's highest filled orbital is 80% on As and 12% on Sn, counting only what lies within spheres about the atoms.", "No self-trapped hole was found. From the likeliest starting structure it spread too far to count as localised in both functionals, even when the forces that it exerts on the atoms were artificially increased. So the trapping energy is given as 0. A large polaron, wider than the cell, isn't ruled out.", "The remaining notes are on the crystal's structure and ground state.", "At its size, the gap in r²SCAN+rVV10 is typically 20 to 40% too narrow, by our tests, and can be under half the real one."]}, "run_times": {"this_property": ["Our DFT code, r²SCAN single point, 2 runs (8 atoms): 7 s (200 k-points) and 8 s (4×4×4 k-mesh) on 4 vCPUs.", "Our DFT code, r²SCAN single point with band energies, 2 runs (8 atoms, 128 k-points): 10 s (bands at 8 k-points) and 16 s (bands at 97 k-points) on 4 vCPUs.", "Our DFT code, r²SCAN DFPT Γ-point phonons, permittivity and Born charges with their ground state (8 atoms, 128 k-points, 9×9×9 k-mesh for the density and further k-points of its own for the field's response): 9.2 min on 4 vCPUs (Intel Xeon Platinum 8259CL)."]}}